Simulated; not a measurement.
{"formula": "AgPdTi2F11", "space_group": "C2/m", "property": "altermagnetism and spin splitting", "method": {"name": "r²SCAN", "program": "dft", "known_error": "Its classing of a given order agreed with a second analysis for all 137 antiferromagnets in our tests, so it is as sure as the calculated order and structure."}, "notes": ["In the calculated order, spins are opposed in half of the Pd–Pd pairs at 5.70 Å and in all at 6.78 Å. The real crystal's pattern can be another.", "The remaining notes are on the crystal's structure and ground state.", "r²SCAN can choose the wrong magnetic order, or give one to a crystal that really has none."], "caution": "The crystal's structure or ground state is in some doubt; see the notes after the results.", "structure": {"cell": {"a": 9.153, "b": 6.783, "c": 7.443, "beta": 116.29}, "sites": [["Ag", "2a", 0, 0, 0], ["Pd", "2c", 0, 0, 0.5], ["Ti", "4i", 0.493, 0, 0.7641], ["F", "2d", 0, 0.5, 0.5], ["F", "4g", 0, 0.3392, 0], ["F", "4i", 0.2651, 0, 0.6575], ["F", "4i", 0.288, 0, 0.1107], ["F", "8j", 0.0178, 0.2236, 0.3043]], "relaxed_in": "r²SCAN", "starting_structure": "a calculated one from the Open Quantum Materials Database"}, "values": {"is_altermagnet": false, "largest_spin_moment_within_a_sphere_μB": 1.45}, "ground_state": {"method": "r²SCAN", "program": "dft", "energy_above_hull_meV_per_atom": 31, "magnetic_order": "antiferromagnetic"}, "notes_on_the_results": {"notes": ["It isn't an altermagnet, since a translation takes one spin's atoms to the other's, which makes the two spins' bands the same at every k-point. None of the orders that were searched is one.", "The remaining notes are on the crystal's structure and ground state.", "Without a U, the gap in r²SCAN of a compound with moments on an open d shell can be several times too narrow."]}}